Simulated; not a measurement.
{"material": "Fm-3m YB₁₂(111) on Fm-3m Rh(111)", "family": "joints between two conductors", "design": {"substrate": "Rh", "film": "YB12", "fit": 1}, "method": "One abrupt interface between two stoichiometric slabs in vacuum, at 0 K, with the film strained to the substrate. Indices are on the axes of each space group's standard setting. Each crystal was relaxed beforehand in r²SCAN+rVV10 in VASP. The learned potential PET-MAD ranked its faces and endings, and with D3 chose the arrangement, and but for magnetic metals and some other magnets set the film's thinning and inner displacements and each slab's far face, which DFT holds as they are. r²SCAN+rVV10 in our DFT code (PAW, 480 eV, dipole correction) relaxed up to 6 Å on each side of the interface, and the same atoms of each slab alone, for up to three pairs of endings. The values are those of the pair with the highest work of separation less the cost of its two cuts, which is the potential's less what the bare slabs gain in DFT.", "check_against_measurements": {"summary": "The works were compared with published values for 30 pairs. The 6 pairs of solid elements, whose values rest on estimated surface energies, were 0.27 J/m² off (root mean square), but the 24 of a metal on a carbide, nitride or boride, mostly measured as liquid drops and then raised by 28% (the median by which the solid metals' calculated surface energies exceed their liquids' measured surface tensions), were 1.3 J/m² too high on average, and their differences hardly beat predicting none (1.15 against 1.26 J/m²). The work functions of 41 faces, nearly all of elements, were 0.31 eV off, and 0.11 eV too low on average. Works between other compounds, and the distance, are unchecked. About a fifth of the library was added after this comparison: most of its magnets, ordered alloys and semimetals, every crystal of over 24 atoms, and those with Pr, Nd or a noble gas.", "properties": {"work of separation": {"bar": "missed, with an error in a change of 1.18 J/m², against a bar of 0.45 and 1.44 for predicting no change", "least_change_taken_as_resolved": "1.45 J/m²"}, "contact potential": {"bar": "missed, with an error in a change of 0.41 eV, against a bar of 0.30 and 0.82 for predicting no change", "least_change_taken_as_resolved": "0.45 eV"}}}, "warnings": ["Nothing tests how far the two crystals would react in time, or whether this interface could be grown. Other faces, endings or oxygen contents can give very different values."], "substrate": {"formula": "Rh", "space_group": "Fm-3m", "lattice_lengths_A": [3.795, 3.795, 3.795], "face": "(111)", "cells_in_the_ending": 1, "outer_planes_before_relaxing": "Rh, Rh at 2.2 Å", "bare_work_function_eV": 5.22}, "film": {"formula": "YB12", "space_group": "Fm-3m", "lattice_lengths_A": [7.488, 7.488, 7.488], "face": "(111)", "cells_in_the_ending": 1, "outer_planes_before_relaxing": "B₆, B₃ at 1.5 Å, Y at 2.2 Å, B₃ at 2.9 Å", "on_the_relaxed_bare_face": "each element's outermost atom lies at a depth of 0.0 Å for B and 2.2 Å for Y", "note": "The lattice lengths are the unstrained crystal's, and the bare levels the strained film's.", "bare_work_function_eV": 5.88}, "fit": "1 cell of YB₁₂(111) on 4 of Rh(111), with [1-10] along [10-1], in 24.9 Å² and 63 atoms; the film is strained by +1.4% and +1.4% in the plane and −0.1% along its normal", "values": {"work_of_separation_J_per_m2": 5.92, "shortest_distance_across_A": 2.14, "contact_potential_eV": 0.65}, "standard_errors": {}, "definitions": {"work_of_separation_J_per_m2": "The energy to part the interface into two relaxed slabs, with the film still strained.", "shortest_distance_across_A": "The shortest distance between an atom of the substrate and one of the film.", "contact_potential_eV": "The film's work function less the substrate's, on the bare faces that join."}, "search": ["the learned potential PET-MAD, with D3's dispersion, relaxed 32 placings of 2 pairs of endings, and has a work of separation of 6.13 J/m² for this one", "YB₁₂ ends, before relaxing and in one cell of its face, in B₆, B₃ at 1.5 Å, Y at 2.2 Å, B₃ at 2.9 Å"], "other_endings": ["in the same DFT with YB₁₂ ending in B₃, Y at 0.7 Å, B₃ at 1.4 Å, B₆ at 2.9 Å, which ranks 1.09 J/m² behind: contact potential −0.52 eV and work of separation 4.89 J/m², with a bare work function of 4.71 eV for YB₁₂ and B–Rh nearest across (its joined cell's furthest atom, of B, moved 0.56 Å; less sure, for the start of a reaction or of mixing)"], "bonding": "shortest distance across 2.14 Å (B–Rh, the film's atom first); contacts within 1.17 times their covalent radii and 0.7 Å of both atoms' shortest: B–Rh 48.1 per nm² at 2.14–2.28 Å", "structure": {"cell_A": [[5.366, 0.0, 0.0], [-2.683, 4.647, 0.0], [0.0, 0.0, 38.4]], "symbols": "Rh Rh Rh Rh Rh Rh Rh Rh Rh Rh Rh Rh Rh Rh Rh Rh Rh Rh Rh Rh Rh Rh Rh Rh B B B Y B B B B B B B B B B B B Y B B B B B B B B B B B B Y B B B B B B B B B", "substrate_atoms": 24, "positions_from_the_learned_potential_A": [[1.34, 0.77, 7.21], [0.0, 1.55, 9.35], [0.01, 0.0, 11.52], [1.35, 0.78, 13.7], [0.02, 1.56, 15.89], [-2.65, 4.64, 18.06], [0.0, 3.1, 7.21], [-1.34, 3.87, 9.35], [-1.34, 2.33, 11.52], [0.01, 3.1, 13.7], [-1.33, 3.88, 15.86], [-1.33, 2.35, 18.06], [4.03, 0.77, 7.21], [2.68, 1.55, 9.35], [2.69, 0.0, 11.52], [4.03, 0.78, 13.72], [2.68, 1.56, 15.89], [-0.01, 4.64, 18.06], [2.69, 3.1, 7.21], [1.34, 3.87, 9.35], [1.35, 2.33, 11.52], [2.69, 3.1, 13.7], [1.35, 3.87, 15.88], [1.36, 2.32, 18.59], [-0.53, 4.34, 31.18], [-2.13, 4.34, 31.18], [-1.33, 2.96, 31.19], [1.35, 2.33, 30.68], [3.16, 0.27, 30.0], [4.91, 0.28, 30.0], [4.03, 1.79, 30.0], [-0.42, 2.34, 28.54], [0.45, 3.85, 28.54], [3.12, 2.34, 28.54], [2.25, 3.85, 28.54], [2.22, 0.77, 28.54], [0.48, 0.77, 28.53], [-0.43, 1.3, 27.08], [3.13, 1.3, 27.09], [1.35, 4.38, 27.09], [-1.33, 3.87, 26.4], [0.45, 1.8, 25.71], [2.26, 1.8, 25.71], [1.35, 3.37, 25.71], [2.25, 3.89, 24.25], [0.45, 0.75, 24.25], [0.44, 3.89, 24.25], [2.26, 0.75, 24.25], [-0.46, 2.32, 24.25], [3.16, 2.32, 24.24], [2.25, 2.84, 22.8], [0.45, 2.84, 22.8], [1.35, 1.29, 22.8], [4.04, 0.77, 22.07], [3.14, 3.36, 21.42], [-0.43, 3.35, 21.42], [1.35, 0.26, 21.42], [2.24, 0.82, 19.98], [3.1, 2.31, 19.98], [0.47, 0.82, 19.98], [-0.39, 2.31, 19.98], [2.21, 3.84, 19.98], [0.49, 3.84, 19.98]], "relaxed_positions_A": [[1.34, 0.77, 7.21], [0.0, 1.55, 9.35], [0.01, 0.0, 11.52], [1.35, 0.78, 13.7], [0.03, 1.56, 15.89], [-2.67, 4.64, 18.05], [0.0, 3.1, 7.21], [-1.34, 3.87, 9.35], [-1.34, 2.33, 11.52], [0.01, 3.1, 13.7], [-1.33, 3.87, 15.86], [-1.34, 2.35, 18.07], [4.03, 0.77, 7.21], [2.68, 1.55, 9.35], [2.69, 0.0, 11.52], [4.03, 0.78, 13.73], [2.69, 1.55, 15.89], [-0.02, 4.64, 18.07], [2.69, 3.1, 7.21], [1.34, 3.87, 9.35], [1.35, 2.33, 11.52], [2.69, 3.1, 13.7], [1.35, 3.86, 15.89], [1.34, 2.33, 18.52], [-0.54, 4.35, 31.21], [-2.14, 4.35, 31.2], [-1.34, 2.97, 31.21], [1.33, 2.34, 30.7], [3.15, 0.28, 30.02], [4.9, 0.29, 30.02], [4.02, 1.8, 30.03], [-0.44, 2.35, 28.57], [0.43, 3.86, 28.57], [3.11, 2.35, 28.57], [2.24, 3.86, 28.57], [2.21, 0.78, 28.56], [0.47, 0.78, 28.56], [-0.45, 1.31, 27.11], [3.12, 1.31, 27.11], [1.34, 4.39, 27.12], [-1.35, 3.88, 26.43], [0.44, 1.81, 25.73], [2.24, 1.81, 25.73], [1.34, 3.38, 25.74], [2.24, 3.9, 24.27], [0.44, 0.76, 24.27], [0.43, 3.9, 24.27], [2.24, 0.76, 24.27], [-0.47, 2.33, 24.27], [3.15, 2.33, 24.27], [2.24, 2.85, 22.82], [0.44, 2.85, 22.82], [1.34, 1.29, 22.82], [4.02, 0.78, 22.07], [3.13, 3.36, 21.42], [-0.44, 3.36, 21.42], [1.34, 0.27, 21.42], [2.23, 0.83, 19.98], [3.08, 2.31, 19.98], [0.44, 0.83, 19.99], [-0.4, 2.31, 19.99], [2.19, 3.86, 19.99], [0.49, 3.85, 19.99]], "largest_force_eV_per_A": 0.078}, "run_times": ["structure search with the learned potential PET-MAD and D3 (63 atoms): 209 s on 16 vCPUs (AMD EPYC).", "r²SCAN+rVV10 relaxation of a slab in our DFT code, 5 runs (24 to 63 atoms): 26 to 135 s each on 16 vCPUs (Intel Xeon).", "r²SCAN+rVV10 single point of a slab in our DFT code, 5 runs (24 to 63 atoms): 37 to 213 s each on 16 vCPUs (Intel Xeon)."]}